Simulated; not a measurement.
{"formula": "Na6Si3OS8", "space_group": "P2_1/c", "property": "relaxed structure and ground state", "method": {"name": "PBE", "program": "dft", "in_general": "The crystal is relaxed with density functional theory in a plane-wave PAW code, using PBE, a GGA functional, with spin. DFT starts from a learned potential's guess (PET-MAD or PET-OMat) where that lies near the starting structure, and from the starting structure too where the guess goes far. A few collinear magnetic orders are tried wherever a moment survives, and the relaxation keeps the starting symmetry unless such an order lowers it. All this is at 0 K, for perfectly ordered crystals, without zero-point energy, spin–orbit coupling, a Hubbard U or long-range dispersion forces."}, "values": {"volume_Å3_per_atom": 22.86, "density_g_per_cm3": 2.0, "formation_energy_eV_per_atom": -1.205, "band_gap_eV": 3.32, "least_direct_gap_eV": 3.42, "magnetic_order": "none"}, "structure": {"cell": {"a": 6.886, "b": 14.499, "c": 17.702, "beta": 111.35}, "sites": [["Na", "4e", 0.0129, 0.0758, 0.0846], ["Na", "4e", 0.075, 0.6547, 0.8649], ["Na", "4e", 0.095, 0.1848, 0.3199], ["Na", "4e", 0.2662, 0.0624, 0.5245], ["Na", "4e", 0.3506, 0.4986, 0.2921], ["Na", "4e", 0.4616, 0.1767, 0.9869], ["Si", "4e", 0.1843, 0.648, 0.6493], ["Si", "4e", 0.3008, 0.642, 0.1234], ["Si", "4e", 0.4975, 0.2319, 0.1788], ["O", "4e", 0.1815, 0.7403, 0.1272], ["S", "4e", 0.088, 0.5371, 0.1243], ["S", "4e", 0.1096, 0.1198, 0.846], ["S", "4e", 0.2211, 0.2474, 0.0781], ["S", "4e", 0.2457, 0.6735, 0.3423], ["S", "4e", 0.2847, 0.5636, 0.5742], ["S", "4e", 0.4202, 0.1414, 0.2637], ["S", "4e", 0.4111, 0.6334, 0.0281], ["S", "4e", 0.4217, 0.6302, 0.7722]], "relaxed_in": "PBE", "starting_structure": "a measured one from the Crystallography Open Database", "before_relaxation": {"space_group": "P2_1/c", "cell": {"a": 6.801, "b": 14.341, "c": 17.514, "beta": 112.29}, "sites": [["Na", "4e", 0.0116, 0.0765, 0.0881], ["Na", "4e", 0.0699, 0.6512, 0.8616], ["Na", "4e", 0.1075, 0.186, 0.327], ["Na", "4e", 0.2742, 0.0625, 0.5278], ["Na", "4e", 0.3455, 0.5009, 0.2918], ["Na", "4e", 0.4573, 0.1704, 0.9873], ["Si", "4e", 0.1939, 0.6462, 0.6509], ["Si", "4e", 0.3045, 0.6436, 0.1243], ["Si", "4e", 0.4916, 0.2331, 0.1772], ["O", "4e", 0.186, 0.7423, 0.1277], ["S", "4e", 0.0889, 0.539, 0.1229], ["S", "4e", 0.0972, 0.1156, 0.8424], ["S", "4e", 0.2138, 0.2475, 0.0738], ["S", "4e", 0.2456, 0.6774, 0.3407], ["S", "4e", 0.2883, 0.5613, 0.5746], ["S", "4e", 0.4139, 0.1415, 0.2609], ["S", "4e", 0.4199, 0.6358, 0.0308], ["S", "4e", 0.4365, 0.6293, 0.7738]]}}, "measured": ["The calculation began from the structure of COD 7044187 (Wu et al., Dalton Trans., 2017, doi:10.1039/C7DT03125D)."], "notes_on_the_results": {"notes": ["Relaxed Na₆Si₃OS₈: space group P2_1/c, 72 atoms in the primitive cell, 22.86 Å³ per atom, 2.00 g/cm³", "Neighbours: Na1 has 6 S (4 at 2.81 to 2.92 and 2 at 3.32 to 3.51 Å) and 1 Si at 3.50 Å [NaS₆ octahedron, uneven bonds, angles 64 to 105°]. Na2 has 6 S at 2.84 to 3.52 Å [1 more S at 4.21 Å]. Na3 has 1 O at 2.54 Å, 5 S (4 at 2.83 to 2.98 and 1 at 3.56 Å) and 2 Si at 3.26 and 3.29 Å [1 more S at 4.28 Å]. Na4 has 6 S (5 at 2.88 to 3.00 and 1 at 3.59 Å) and 1 Si at 3.41 Å. Na5 has 6 S at 2.79 to 2.98 Å [NaS₆ octahedron, angles 72 to 105°]. Na6 has 5 S at 2.88 to 2.96 Å [distorted NaS₅ square pyramid]. Si1 and Si2 have 1 O at 1.66 to 1.67 Å and 3 S at 2.09 to 2.21 Å [SiOS₃ tetrahedron, angles 104 to 117°]. Si3 has 4 S at 2.09 to 2.20 Å [SiS₄ tetrahedron, angles 105 to 117°]. O has 2 Si at 1.66 and 1.67 Å (152° apart) and 1 Na at 2.54 Å. S1 and S4 have 1 Si at 2.11 to 2.12 Å and 5 Na at 2.84 to 3.03 Å. S2 has 1 Si at 2.10 Å and 5 Na (3 at 2.79 to 2.89 and 2 at 3.32 to 3.52 Å). S3 and S5 have 1 Si at 2.09 to 2.10 Å and 4 Na at 2.81 to 2.97 Å. S6 has 2 Si at 2.20 and 2.21 Å (106° apart) and 3 Na (1 at 2.83, 1 at 2.98 and 1 at 3.51 Å). S7 has 1 Si at 2.09 Å and 5 Na (4 at 2.89 to 3.00 and 1 at 3.56 Å). S8 has 2 Si at 2.17 and 2.21 Å (106° apart) and 3 Na (1 at 2.92, 1 at 3.37 and 1 at 3.59 Å). The shortest Si–Si distance is 3.22 Å and Na–Na 3.67 Å.", "Formation energy: −1.205 eV per atom, from bcc Na (space group Im-3m), Si (space group Fd-3m), O₂ molecules and orthorhombic S₈ (space group Fddd).", "Magnetism: no moments survive from a start with parallel spins.", "Band gap (PBE): 3.32 eV, indirect, from the zone-boundary point k = (0.5, 0, 0) to Γ. The least direct gap is 3.42 eV, at Γ. Here k is in the reciprocal axes of the conventional cell."]}, "run_times": {"this_calculation": ["The learned potential PET-MAD, first guess at the structure, which DFT may not use (72 atoms): 26 s on 4 vCPUs (AMD EPYC).", "PBE single point, 2 runs (72 atoms): 17 s (8 k-points, spin-polarised) and 80 s (36 k-points) on 16 vCPUs.", "PBE relaxation (72 atoms, 8 k-points, 8 steps): 84 s on 16 vCPUs (AMD EPYC).", "PBE single point with band energies, 2 runs (72 atoms, 8 k-points): 34 s (bands at 25 k-points) and 43 s (bands at 28 k-points) on 16 vCPUs (AMD EPYC).", "Together these used 71 vCPU-minutes."]}}